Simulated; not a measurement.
{"formula": "WB2", "space_group": "P6_3/mmc", "property": "the elastic constants, and the bulk, shear and Young's moduli, in a hybrid", "method": {"name": "small strains in a hybrid, starting from the crystal as relaxed in B3LYP", "program": "dft", "run_in": "B3LYP", "as_run": ["The DFT code strained the relaxed crystal in B3LYP. Its stresses are corrected for a coarse k-mesh by runs of r²SCAN. r²SCAN has next to no gap there, so that correction is rough. With unscreened exchange a metal's shear constants may be further off."], "in_general": "The crystal is strained slightly along each independent direction, in the hybrid that relaxed it and its own magnetic order. Each cell's atoms are relaxed on a coarse k-mesh, and r²SCAN's change of stress on a fine one corrects for that, except in a magnetic or correlated insulator, or where a strain nearly closes r²SCAN's gap. The moduli are Hill's means at 0 K. The DFT code relaxes the crystal and each strained cell's atoms, and gives the stresses. Our own scripts combine them and fit the constants.", "caveats": ["Those differ slightly, which adds to the error of any difference between the runs, and can by itself fail a check.", "This compound was long called W₂B₅, but is now known to be W₂B₄."]}, "caution": "Some of these results are doubtful; see the notes after them.", "values": {"bulk_modulus_in_GPa": 323, "shear_modulus_in_GPa": 225, "Young's_modulus_in_GPa": 549}, "structure": {"cell": {"a": 3.027, "c": 14.04}, "sites": [["W", "4f", "1/3", "2/3", 0.6351], ["B", "2b", 0, 0, 0.25], ["B", "2c", "1/3", "2/3", 0.25], ["B", "4f", "1/3", "2/3", 0.0232]], "relaxed_in": "B3LYP", "starting_structure": "a calculated one from the Materials Project"}, "notes_on_the_results": {"notes": ["The DFT code strained the relaxed crystal in B3LYP. Its stresses are corrected for a coarse k-mesh by runs of r²SCAN. r²SCAN has next to no gap there, so that correction is rough. With unscreened exchange a metal's shear constants may be further off.", "Elastic constants in GPa (atoms relaxed under strains of about 2%, x along a and y in the plane of a and b): C₁₁ = 602, C₁₂ = 133, C₁₃ = 190, C₃₃ = 691, C₄₄ = 217.", "A polycrystal, by Hill's mean: bulk modulus 323 GPa, shear modulus 225 GPa, Young's modulus 549 GPa, Poisson's ratio 0.22.", "With 162 k-points on the coarse mesh in place of 128, the bulk and shear moduli are 323 and 223 GPa, and single strains' stiffnesses move by up to 3%.", "Held at the hybrid's lattice and not its own, and with its atoms relaxed, r²SCAN gives a bulk modulus of 316 GPa and a shear modulus of 226 GPa."], "on_the_method": {"caveats": ["With 162 k-points on the coarse mesh in place of 128, the bulk and shear moduli are 323 and 223 GPa, and single strains' stiffnesses move by up to 3%."]}}, "run_times": {"this_calculation": ["r²SCAN relaxation in a fixed cell for the elastic constants, 5 runs (12 atoms, 1,444 k-points): from 8 s (3 steps) to 45 s (5 steps) on 16 vCPUs (AMD EPYC), summing to 1.7 min.", "B3LYP relaxation in a fixed cell for the elastic constants, 4 runs (12 atoms, 128 k-points): from 73 s to 3.9 min (both of those: 5 steps) on 16 vCPUs (AMD EPYC), summing to 8.4 min.", "r²SCAN single point for the elastic constants, 8 runs (12 atoms): from 3 s (128 k-points) to 5 s (162 k-points) on 4 vCPUs (AMD EPYC), summing to 34 s.", "r²SCAN single point for the elastic constants, 2 runs (12 atoms, 1,444 k-points): 7 s each on 4 vCPUs (AMD EPYC).", "r²SCAN single point for the elastic constants, 2 runs (12 atoms, 1,444 k-points): 8 to 12 s each on 16 vCPUs (AMD EPYC).", "B3LYP single point for the elastic constants, 4 runs (12 atoms, 162 k-points): 24 to 53 s each on 16 vCPUs, summing to 2.6 min.", "Together these used 3.5 vCPU-hours."]}}